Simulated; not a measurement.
{"series": "Guests making the same hops into vacancies of amorphous TaB₂, in which only the guest changes", "guest": "Zn", "host": "amorphous TaB₂", "what": "One Zn atom on a site of Ta, hopping into a vacancy of that site's element beside it. A real glass needn't diffuse by vacancies, which can close up, above all when it's warm.", "method": "Plane-wave PAW DFT in our DFT code, in neutral cells at the host's own lattice, with a Gaussian smearing of 0.1 eV and no vibrational terms. r²SCAN relaxed the atoms to about 0.025 eV/Å, and ran climbing-image elastic bands to 0.06, at the one k-point (¼, ¼, ¼) and without the program's default test that a top has only one unstable direction. Its energies are single points with a search for lower electronic states, on a shifted 2×2×2 mesh, with a smooth cutoff centred on 510 eV, and are extrapolated to no smearing. PBEsol and RPBE have the same structures, scaled to the host's volume in that functional, with no relaxation or search of their own, so a very low barrier can come out negative. They start from r²SCAN's state, or for a foreign guest from V to Ni afresh, with a moment on it.", "search": "The learned potential PET-MAD-S 1.6 tried 24 random vacancies, each with up to three of its nearest like atoms. 24 stayed open at both ends of a hop with a barrier, and each took its easiest such hop. r²SCAN ran 12 of them for the host's own atom, and these are among those that it confirmed. So they aren't a fair sample of all its sites, and probably favour that atom over a guest. A guest starts from that atom's band. The potential also relaxed three bowed paths for it, and r²SCAN ran the lowest that went another way, if that was about as low. Other neighbours' hops, and the vacancy's way back round the guest, weren't tried.", "definitions": "The substitution energy is that of exchanging a host atom for the guest, with both elements as reservoirs. It and the binding count from any lower state to which the host relaxed once its atom was put back (host_settled_by_eV). A vacancy's formation energy is against its own element too. The binding is positive where the guest makes the vacancy cheaper to form. The barrier is the path's top over its start. The activation over the host's own atom is the guest's barrier, less that atom's on the same hop and less the binding. An element's reference is its crystal, relaxed in each functional: hexagonal close-packed Zn; body-centred cubic Ta. A rate is (kT/h) exp(−barrier/kT), with that prefactor assumed, for a guest that is already at the start. It ignores the hop back, and so is no rate of diffusion. Neighbours lie within 0.45 Å of the sum of the two covalent radii. Charges and volumes are Bader's, and are null where the program warned of unstable basins at or beside the guest, and for Be, whose charges proved erratic. Moments are Hirshfeld's, and in a host that is otherwise no magnet a small one on the cell alone may be an artefact. atoms_near lists those within 3.6 Å of the guest, by their x, y and z from it in Å. band is at the one k-point, and gives each image's distance of the guest from its start in Å, and its energy in eV. Of the other bands, an unfinished one was usually stopped as too high, so its top is no saddle, and one to no well ends under 0.05 eV below its top. band's_warnings are the program's own codes. estimated_change_at_a_relaxed_volume_eV comes from the pressures and the bulk modulus, and isn't included in any value.", "lab_check": "This sort of host hasn't been checked. In metallic glasses, changes between guests in the main method's mean activation over the host's own atom missed those in measured activation energies of diffusion by 105% of their size.", "known_errors": "Sites differ, and one guest's barriers in one host scatter by a median 60% of their mean. A missed path leaves a barrier too high. Twice as many bowed paths from another seed moved 48 barriers by a mean of 0.000 eV (0.0% of their mean size). Going from the one k-point to the mesh moved 1309 barriers of voids and vacancies by a mean of 0.05 eV (5% of their mean size), and a 3×3×3 mesh then moved 16 voids' barriers by a mean of 0.02 eV (1% of their mean size). VASP's r²SCAN, on the same structures, differed from 23 barriers by a mean of 0.005 eV (0.5% of their mean size). The test of a top's order left 13 voids' barriers unchanged, 12 of them in metallic glasses. Three more, in trial cells of nitrides, gave no comparison, as the repeat found a lower start. No larger cell was tried.", "the_host": {"cells": "3 periodic cells with no surface, chosen from four or five for a low energy and no strong Bragg peak, though so small a cell can be partly ordered or demixed. Learned potentials quenched them from the melt (NEP89, under 1 GPa, at about 40 K/ps). The learned PET-MAD-S 1.6 annealed each briefly and kept whichever of 520 or more local disturbances, swaps of unlike atoms among them, lowered it, and r²SCAN relaxed it to about zero stress. Such a glass can still settle further, and a deposited film can be more porous, less pure or crystalline.", "atoms_in_a_cell": {"B": 80, "Ta": 40}, "in_r²SCAN_without_spin": {"density_g_cm3": 11.28, "one_cell's_rough_bulk_modulus_GPa": 250, "states_at_the_Fermi_level_per_eV_and_atom": 0.24, "mean_Bader_charges_e": {"B": -0.72, "Ta": 1.44}}}, "over_the_hops": {"on_Ta_sites": {"substitution_energy_eV": {"count": 4, "mean": {"r²SCAN": 2.34, "PBEsol": 2.44, "RPBE": 2.31}, "r²SCAN's_range": [1.98, 2.79], "r²SCAN's_standard_error": 0.17, "methods'_agreement_beyond_0.05_eV": {"on_each_member's_sign": {"agree": 4, "disagree": 0}, "on_each_pair's_order": {"agree": 5, "disagree": 0, "too_close_to_tell": 1}}}, "binding_to_the_vacancy_eV": {"count": 2, "mean": {"r²SCAN": 0.16, "PBEsol": 0.18, "RPBE": 0.17}, "r²SCAN's_range": [0.1, 0.21], "r²SCAN's_standard_error": 0.05, "methods'_agreement_beyond_0.05_eV": {"on_each_member's_sign": {"agree": 2, "disagree": 0}, "on_each_pair's_order": {"agree": 1, "disagree": 0}}}, "barrier_eV": {"count": 2, "mean": {"r²SCAN": 0.32, "PBEsol": 0.3, "RPBE": 0.3}, "r²SCAN's_range": [0.2, 0.43], "r²SCAN's_standard_error": 0.11, "methods'_agreement_beyond_0.05_eV": {"on_each_member's_sign": {"agree": 2, "disagree": 0}, "on_each_pair's_order": {"agree": 1, "disagree": 0}}}, "activation_over_the_host's_own_atom_eV": {"count": 1, "mean": {"r²SCAN": -2.07, "PBEsol": -2.15, "RPBE": -1.98}, "methods'_agreement_beyond_0.05_eV": {"on_each_member's_sign": {"agree": 1, "disagree": 0}}}}}, "hops": [{"hop": 1, "cell": 1, "between_sites_of": "Ta", "no_binding": "The guest's places with and without the vacancy are 1.5 Å apart, so the difference between two sites might count as binding.", "doubts": ["At the start, the guest lies over 1 Å from its place in the hop of the host's own atom.", "Some of these results are doubtful; see the notes after them."], "barrier_eV": {"r²SCAN": 0.2, "PBEsol": 0.17, "RPBE": 0.16}, "end_over_start_eV": {"r²SCAN": 0.18, "PBEsol": 0.13, "RPBE": 0.15}, "substitution_energy_eV": {"r²SCAN": 2.79, "PBEsol": 2.91, "RPBE": 2.67}, "barrier_of_the_host's_own_atom_eV": {"r²SCAN": 1.9, "PBEsol": 2.16, "RPBE": 1.85}, "vacancy's_formation_energy_with_no_guest_eV": {"r²SCAN": 2.58, "PBEsol": 2.84, "RPBE": 2.42}, "log10_of_the_hop's_rate_per_s": {"100 °C": {"r²SCAN": 10.1, "PBEsol": 10.5, "RPBE": 10.8, "spread": 0.7}, "400 °C": {"r²SCAN": 11.6, "PBEsol": 11.8, "RPBE": 12.0, "spread": 0.4}}, "in_r²SCAN": {"with_no_vacancy": {"distance_from_the_site_Å": 0.3, "neighbours": {"B": {"count": 3, "shortest_Å": 2.24, "mean_Å": 2.39}, "Ta": {"count": 7, "shortest_Å": 2.81, "mean_Å": 3.01}}, "charge_e": 0.59, "volume_Å³": 11.4, "moment_μB": 0.0}, "at_the_start": {"neighbours": {"B": {"count": 5, "shortest_Å": 2.1, "mean_Å": 2.26}, "Ta": {"count": 3, "shortest_Å": 2.82, "mean_Å": 2.95}}, "charge_e": 0.56, "volume_Å³": 12.9, "moment_μB": 0.0, "atoms_near": "B -0.54 2.02 -0.17; B 0.87 -1.59 1.22; B -0.07 -2.18 -0.08; B -1.34 -1.50 -1.16; B -2.16 1.23 -0.10; B 1.18 2.25 0.24; Ta -1.50 0.48 -2.34; Ta 1.77 0.39 2.24; B -1.79 -2.32 0.27; B 2.56 -1.39 0.87; B 0.17 -1.38 2.81; Ta 0.85 2.18 -2.10; B 2.64 1.73 -0.48; B -1.78 2.57 -1.18; Ta 0.35 -2.10 -2.72"}, "at_the_top": {"neighbours": {"B": {"count": 4, "shortest_Å": 2.24, "mean_Å": 2.28}, "Ta": {"count": 2, "shortest_Å": 2.69, "mean_Å": 2.8}}, "charge_e": 0.65, "volume_Å³": 11.8, "moment_μB": 0.0, "atoms_near": "B 0.06 1.88 -1.22; B 1.44 -1.71 0.16; B -1.62 1.09 -1.12; B 0.73 -1.48 1.75; B 0.48 -2.21 -1.14; Ta 2.39 0.29 1.21; B 0.46 1.75 2.07; B -0.95 -1.62 2.08; B -1.23 -2.41 -0.77; B -0.79 -1.59 -2.21; Ta -1.26 2.52 0.68; B 1.74 2.18 -0.81; B -1.94 -2.08 0.74; B -1.09 1.31 2.65; B -3.06 1.14 -0.20; Ta -2.88 -0.13 1.91; B 3.12 -1.48 -0.19; Ta -3.06 -1.09 -1.24; Ta -0.93 0.38 -3.35; B -1.20 2.47 -2.17"}, "moving_most_across_the_top": "the guest", "at_the_end": {"neighbours": {"B": {"count": 6, "shortest_Å": 2.2, "mean_Å": 2.38}, "Ta": {"count": 3, "shortest_Å": 2.69, "mean_Å": 2.79}}, "charge_e": 0.58, "volume_Å³": 11.4, "moment_μB": 0.0}, "jump_Å": 1.79, "neighbours_left_behind": 4, "other_atoms_that_moved_over_1_Å": [], "band": [[0.0, 0.0], [0.3, 0.02], [0.6, 0.08], [0.9, 0.13], [1.2, 0.15], [1.3, 0.15], [1.6, 0.13], [1.8, 0.12]], "moved_with_spin": false, "rise_in_the_cell's_pressure_from_start_to_top_GPa": -0.1, "estimated_change_at_a_relaxed_volume_eV": {"barrier": 0.0}}, "notes_on_the_results": {"doubts": ["The end lies under 0.05 eV below the top, on the band or in the single points, so the guest may fall straight back."]}}, {"hop": 2, "cell": 1, "between_sites_of": "Ta", "barrier_eV": {"r²SCAN": 0.43, "PBEsol": 0.43, "RPBE": 0.45}, "end_over_start_eV": {"r²SCAN": 0.37, "PBEsol": 0.31, "RPBE": 0.36}, "substitution_energy_eV": {"r²SCAN": 2.31, "PBEsol": 2.44, "RPBE": 2.28}, "binding_to_the_vacancy_eV": {"r²SCAN": 0.1, "PBEsol": 0.09, "RPBE": 0.1}, "activation_over_the_host's_own_atom_eV": {"r²SCAN": -2.07, "PBEsol": -2.15, "RPBE": -1.98}, "barrier_of_the_host's_own_atom_eV": {"r²SCAN": 2.4, "PBEsol": 2.49, "RPBE": 2.32}, "vacancy's_formation_energy_with_no_guest_eV": {"r²SCAN": 2.21, "PBEsol": 2.64, "RPBE": 2.1}, "log10_of_the_hop's_rate_per_s": {"100 °C": {"r²SCAN": 7.1, "PBEsol": 7.1, "RPBE": 6.9, "spread": 0.2}, "400 °C": {"r²SCAN": 9.9, "PBEsol": 10.0, "RPBE": 9.8, "spread": 0.2}}, "in_r²SCAN": {"with_no_vacancy": {"distance_from_the_site_Å": 0.5, "neighbours": {"B": {"count": 5, "shortest_Å": 2.15, "mean_Å": 2.33}, "Ta": {"count": 5, "shortest_Å": 2.88, "mean_Å": 2.99}}, "charge_e": 0.71, "volume_Å³": 10.2, "moment_μB": 0.0}, "at_the_start": {"neighbours": {"B": {"count": 7, "shortest_Å": 2.18, "mean_Å": 2.38}, "Ta": {"count": 4, "shortest_Å": 2.85, "mean_Å": 3.07}}, "charge_e": 0.78, "volume_Å³": 10.5, "moment_μB": 0.0, "atoms_near": "B -2.15 0.31 0.09; B 1.35 1.82 0.47; B 0.15 -2.13 -1.01; B 1.25 0.92 1.80; B 0.55 2.17 -0.90; B 1.74 -1.41 -1.06; B -1.92 -0.81 1.36; B 0.59 -0.43 2.40; B -0.55 -1.71 2.00; B 1.19 1.29 -2.19; Ta -1.42 1.64 -1.86; B 2.42 0.06 -1.80; B -1.15 -0.36 2.81; Ta -2.00 -1.56 -1.80; Ta 1.50 -2.41 1.31; B 2.80 1.03 0.99; Ta 0.49 -0.74 -3.05; B -2.57 1.92 0.28; Ta -1.59 -3.11 0.53"}, "at_the_top": {"neighbours": {"B": {"count": 6, "shortest_Å": 2.01, "mean_Å": 2.23}, "Ta": {"count": 3, "shortest_Å": 2.78, "mean_Å": 3.05}}, "charge_e": 0.76, "volume_Å³": 11.2, "moment_μB": 0.0, "atoms_near": "B -1.73 -0.78 -0.66; B 1.90 0.89 -0.19; B 1.77 -0.03 1.16; B 1.01 1.24 -1.53; B -1.46 -1.81 0.69; B 1.08 -1.42 1.74; B -2.35 0.81 -0.50; B -0.68 -1.35 2.14; Ta -0.92 0.65 -2.54; B -0.06 -2.68 1.31; B 1.54 2.55 -0.64; Ta 0.36 0.48 3.03; B -1.17 1.98 2.14; B 1.64 0.32 -2.82; Ta -2.56 0.02 2.05; B 3.29 0.07 0.34; B -2.09 2.26 -1.45; B 0.61 -3.09 -1.63; B 0.48 2.69 2.31; B -3.02 -0.68 -1.82"}, "moving_most_across_the_top": "the guest", "at_the_end": {"neighbours": {"B": {"count": 6, "shortest_Å": 2.11, "mean_Å": 2.29}, "Ta": {"count": 3, "shortest_Å": 2.85, "mean_Å": 2.9}}, "charge_e": 0.76, "volume_Å³": 10.7, "moment_μB": 0.0}, "jump_Å": 1.87, "neighbours_left_behind": 6, "other_atoms_that_moved_over_1_Å": [], "band": [[0.0, 0.0], [0.3, 0.09], [0.6, 0.24], [1.1, 0.39], [1.3, 0.41], [1.4, 0.4], [1.6, 0.38], [1.9, 0.35]], "moved_with_spin": false, "rise_in_the_cell's_pressure_from_start_to_top_GPa": 0.26, "estimated_change_at_a_relaxed_volume_eV": {"barrier": 0.01}}}, {"hop": 3, "cell": 2, "between_sites_of": "Ta", "no_barrier": "From both sites the guest relaxed to within 1 Å of one place, so it makes no hop between them.", "substitution_energy_eV": {"r²SCAN": 1.98, "PBEsol": 2.12, "RPBE": 2.0}, "binding_to_the_vacancy_eV": {"r²SCAN": 0.21, "PBEsol": 0.26, "RPBE": 0.24}, "barrier_of_the_host's_own_atom_eV": {"r²SCAN": 2.2, "PBEsol": 2.27, "RPBE": 2.14}, "vacancy's_formation_energy_with_no_guest_eV": {"r²SCAN": 2.17, "PBEsol": 2.62, "RPBE": 2.06}, "in_r²SCAN": {"with_no_vacancy": {"distance_from_the_site_Å": 0.4, "neighbours": {"B": {"count": 4, "shortest_Å": 2.11, "mean_Å": 2.22}, "Ta": {"count": 6, "shortest_Å": 2.74, "mean_Å": 3.0}}, "charge_e": 0.59, "volume_Å³": 10.4, "moment_μB": 0.0}, "at_the_start": {"neighbours": {"B": {"count": 6, "shortest_Å": 2.13, "mean_Å": 2.32}, "Ta": {"count": 3, "shortest_Å": 2.67, "mean_Å": 2.83}}, "charge_e": 0.62, "volume_Å³": 11.5, "moment_μB": 0.0, "atoms_near": "B -0.34 -1.60 1.37; B 1.86 0.56 -1.14; B -1.79 0.16 -1.43; B -1.18 -0.24 2.05; B -0.56 1.45 1.81; B 2.28 0.70 0.64; B 1.16 1.78 1.37; Ta 0.28 -0.27 -2.65; B 0.90 1.93 -1.79; Ta 1.28 -0.20 2.57; Ta -2.43 -1.59 0.44; B -1.67 -1.51 -1.95; B -0.31 -2.64 -1.82; B 3.03 -0.72 1.13; B 2.38 -0.79 -2.19; B -1.69 2.64 1.18; B 0.84 -2.56 2.08; B 0.22 3.38 -0.93; B -3.10 1.19 -1.21; Ta -1.36 2.40 -2.29"}}}, {"hop": 4, "cell": 3, "between_sites_of": "Ta", "no_barrier": "The guest hardly rests at its start, as its path rises by under 0.05 eV, on the band or in the single points.", "no_binding": "The guest's places with and without the vacancy are 1.3 Å apart, so the difference between two sites might count as binding.", "substitution_energy_eV": {"r²SCAN": 2.28, "PBEsol": 2.3, "RPBE": 2.28}, "barrier_of_the_host's_own_atom_eV": {"r²SCAN": 1.09, "PBEsol": 0.97, "RPBE": 1.02}, "vacancy's_formation_energy_with_no_guest_eV": {"r²SCAN": 2.67, "PBEsol": 2.96, "RPBE": 2.54}, "in_r²SCAN": {"with_no_vacancy": {"distance_from_the_site_Å": 0.7, "neighbours": {"B": {"count": 7, "shortest_Å": 2.17, "mean_Å": 2.28}, "Ta": {"count": 4, "shortest_Å": 2.76, "mean_Å": 2.83}}, "charge_e": 0.48, "volume_Å³": 10.3, "moment_μB": 0.0}, "at_the_start": {"neighbours": {"B": {"count": 7, "shortest_Å": 2.11, "mean_Å": 2.32}, "Ta": {"count": 4, "shortest_Å": 2.91, "mean_Å": 3.09}}, "charge_e": 0.71, "volume_Å³": 11.2, "moment_μB": 0.0, "atoms_near": "B -0.17 0.55 2.03; B 1.71 -1.15 -0.61; B -1.19 1.35 -1.28; B -2.14 0.01 -1.04; B -1.66 -0.21 1.78; B -1.17 -1.78 -1.27; B 0.50 -1.64 -1.82; B 2.76 0.37 -0.32; B 1.41 1.49 1.99; Ta 2.13 -0.75 1.83; B -0.01 1.79 -2.35; Ta -2.33 1.77 0.74; B -2.16 -1.79 1.50; B -1.90 -2.59 0.04; Ta 1.99 0.20 -2.52; Ta -1.06 -0.22 -3.04; Ta 0.45 -3.44 -0.33; B 1.38 3.02 1.24; B 0.72 0.59 3.47"}}}], "run_times": ["r²SCAN relaxations and elastic bands in our DFT code, for a hop into a vacancy, 4 runs (119 atoms): 23 to 34 s each on one H200.", "searches for lower electronic states, and single points in r²SCAN, PBEsol and RPBE, in our DFT code, 7 runs (119 to 120 atoms): 27 to 85 s each on one H200.", "a search for paths on the learned potential PET-MAD-S 1.6, 4 runs (119 atoms): 447 to 556 s each on 4 vCPUs (AMD EPYC).", "r²SCAN relaxations and elastic bands in our DFT code, for a hop into a vacancy, 4 runs (119 atoms): 19 to 40 s each on one H100.", "searches for lower electronic states, and single points in r²SCAN, PBEsol and RPBE, in our DFT code, 8 runs (119 to 120 atoms): 27 to 70 s each on one H100.", "r²SCAN relaxations in our DFT code, of a guest on the host's site, 4 runs (120 atoms): 82 to 213 s each on 8 vCPUs (AMD EPYC, AMD EPYC 9755).", "r²SCAN relaxation of an element's crystal in our DFT code, 2 runs (1 to 2 atoms): 9 to 11 s each on 8 vCPUs (AMD EPYC).", "PBEsol relaxation of an element's crystal in our DFT code, 2 runs (1 to 2 atoms): 6 to 8 s each on 8 vCPUs (AMD EPYC).", "RPBE relaxation of an element's crystal in our DFT code, 2 runs (1 to 2 atoms): 7 to 9 s each on 8 vCPUs (AMD EPYC)."]}